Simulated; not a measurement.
{"formula": "ScFeRh4Ga2", "space_group": "P4/mmm", "property": "altermagnetism and spin splitting", "method": {"name": "r²SCAN", "program": "dft", "known_error": "Its classing of a given order agreed with a second analysis for all 137 antiferromagnets in our tests, so it is as sure as the calculated order and structure."}, "notes": ["The remaining notes are on the crystal's structure and ground state.", "r²SCAN can give a metal moments that are too large, or that the real one lacks, and can choose the wrong order."], "values": {"is_altermagnet": false, "largest_spin_moment_within_a_sphere_μB": 3.39}, "structure": {"cell": {"a": 4.291, "c": 6.113}, "sites": [["Sc", "1a", 0, 0, 0], ["Fe", "1d", 0.5, 0.5, 0.5], ["Rh", "4i", 0, 0.5, 0.2614], ["Ga", "1b", 0, 0, 0.5], ["Ga", "1c", 0.5, 0.5, 0]], "relaxed_in": "r²SCAN", "starting_structure": "a calculated one from the Open Quantum Materials Database"}, "ground_state": {"method": "r²SCAN", "program": "dft", "energy_above_hull_meV_per_atom": 0, "magnetic_order": "antiferromagnetic"}, "notes_on_the_results": {"notes": ["In the calculated order, spins are parallel out to 6.07 Å, and opposed in all of the Fe–Fe pairs at 6.11 Å and in all at 7.47 Å. The real crystal's pattern can be another.", "It isn't an altermagnet, since a translation takes one spin's atoms to the other's, which makes the two spins' bands the same at every k-point. None of the orders that were searched is one."]}}